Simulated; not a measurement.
{"formula": "RbIn2AcCl6", "space_group": "R3", "property": "spin–orbit splittings at the band edges", "method": {"name": "r²SCAN with spin–orbit coupling", "program": "dft", "known_error": "In our tests on 11 semiconductors with no atom heavier than tellurium, r²SCAN's split-off energies were typically 5% under the measured ones (in Carrier and Wei, arXiv:cond-mat/0403409), while its gaps are usually too narrow, and its spin splittings have had only one test against measurement (Sakano et al., arXiv:1205.3005)."}, "notes": ["The bands, and so the gap, were made self-consistent with spin–orbit coupling, with no atom moved.", "The ground state's gap with the coupling is from another run, whose band edges were sought in another way.", "Coordinates of k are in the reciprocal axes of the conventional cell.", "The remaining notes are on the crystal's structure and ground state.", "The gap of a halide in r²SCAN+rVV10 is typically 25 to 35% too narrow, by our tests."], "caution": "The crystal's structure or ground state is in some doubt; see the notes after the results.", "values": {"r²SCAN_gap_without_the_coupling_eV": 3.69, "r²SCAN_gap_with_the_coupling_eV": 3.64, "valence_top_at": "near k = (0, 0, 1.31)", "conduction_bottom_at": "near k = (0.15, 0.39, 0.98)", "valence_spin_splitting_meV": 6, "valence_spin_splitting_coefficient_α_eV_Å": "under 0.05", "conduction_spin_splitting_meV": 65, "conduction_spin_splitting_coefficient_α_eV_Å": 0.34}, "structure": {"cell": {"a": 8.199, "c": 17.015}, "sites": [["Rb", "3a", 0, 0, 0], ["In", "3a", 0, 0, 0.2525], ["In", "3a", 0, 0, 0.7685], ["Ac", "3a", 0, 0, 0.5282], ["Cl", "9b", 0.0275, 0.4107, 0.8025], ["Cl", "9b", 0.0849, 0.6747, 0.3146]], "relaxed_in": "r²SCAN+rVV10", "starting_structure": "a calculated one from the Alexandria database"}, "ground_state": {"method": "r²SCAN+rVV10", "program": "dft", "energy_above_hull_meV_per_atom": 115, "magnetic_order": "none"}, "notes_on_the_results": {"notes": ["Without the coupling, neither edge is a threefold level that lies clear of the other bands, so no split-off energy is given.", "Spins at the valence edge: the band's two branches lie 5.7 meV apart. The edge lies 0.069 Å⁻¹ from the zone-boundary point k = (0, 0, 1.5), where time reversal makes them meet, and 2.4 meV higher than the band there. Near that point they have no splitting that is linear in k, or one with a coefficient under 0.05 eV Å. The fit gives about 0.046, which is too small to be resolved here.", "Spins at the conduction edge: the band's two branches lie 65 meV apart. The edge lies 0.118 Å⁻¹ from the zone-boundary point k = (0, 0.5, 1), where time reversal makes them meet, and 24 meV lower than the band there. Near that point they part by 2αk, with a linear coefficient α of 0.34 eV Å roughly along [3 −2 1], 0.18 roughly along [1 3 3], and next to nothing at right angles to both. The spins mix Rashba's pattern with a radial one. Their component along any one axis makes up at most 78% of their squared length, with each direction of k weighted by its splitting squared. The points that are equivalent to it, or nearly, have other axes, and over them all the share is 38%. Rashba's pattern makes up 23% of the spins' squared length, with the same weights.", "The remaining notes are on the crystal's structure and ground state.", "The crystal's relaxation moved far from the starting structure."]}, "run_times": {"this_property": ["r²SCAN single point, 2 runs (10 atoms): 11 s (3×3×3 k-mesh) and 27 s (5×5×5 k-mesh) on 4 vCPUs (Intel Xeon).", "r²SCAN single point with band energies, 2 runs (10 atoms, 3×3×3 k-mesh): 46 s (bands at 40 k-points) and 50 s (bands at 48 k-points) on 4 vCPUs (Intel Xeon).", "r²SCAN+SOC single point with band energies (10 atoms, 3×3×3 k-mesh, with a search for the band edges over many further k-points): 2.3 min on 16 vCPUs (AMD EPYC).", "Together these used 46 vCPU-minutes."]}}